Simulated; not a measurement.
{"formula": "Sr2BiAlO6", "space_group": "I4/m", "property": "band gap under pressure", "method": {"name": "r²SCAN, from cells of slightly less and more volume with the shape and atoms relaxed, at 0 K", "program": "dft", "known_error": "In our tests of r²SCAN on nine mostly stiff crystals without moments, the gap's dE/d ln V was on average 1.0 eV from the measured one and its dE/dP 7 meV per GPa, though a soft crystal's error per GPa can be many times that."}, "notes": ["The slopes leave out spin–orbit coupling, which can change them.", "The remaining notes are on the crystal's structure and ground state.", "The gap in r²SCAN is typically 20 to 30% too narrow, by our tests."], "caution": "Some of these results are doubtful; see the notes after them.", "values": {"gap_slope_with_pressure_meV_per_GPa": 53.4, "gap_slope_with_log_volume_eV": -8.21, "least_direct_gap_slope_with_log_volume_eV": -8.25, "hydrostatic_bulk_modulus_GPa": 154}, "structure": {"cell": {"a": 5.571, "c": 8.066}, "sites": [["Sr", "4d", 0, 0.5, 0.25], ["Bi", "2a", 0, 0, 0], ["Al", "2b", 0, 0, 0.5], ["O", "4e", 0, 0, 0.259], ["O", "8h", 0.2181, 0.3038, 0]], "relaxed_in": "r²SCAN", "starting_structure": "a calculated one from the Alexandria database"}, "ground_state": {"method": "r²SCAN", "program": "dft", "energy_above_hull_meV_per_atom": 23, "band_gap_eV": 1.39, "band_gap_with_spin_orbit_eV": 1.42, "magnetic_order": "none"}, "notes_on_the_results": {"notes": ["With 2% less and more volume (steps of 0.02 in ln V), and the shape and atoms relaxed, the pressure changes by +3.22 and −2.94 GPa, which is a bulk modulus of 154 GPa. Each 1% of volume changes a by 0.34% and c by 0.32%.", "The r²SCAN gap changes by +169 meV when squeezed and by −159 meV when stretched, so dE/d ln V is −8.21 eV and dE/dP is 53.4 meV per GPa.", "The least direct gap changes by +170 meV when squeezed and by −160 meV when stretched, so its dE/d ln V is −8.25 eV and its dE/dP is 53.6 meV per GPa.", "Its elastic constants didn't settle whether the structure is mechanically stable, and these results are for it with its symmetry kept."]}, "run_times": {"this_property": ["r²SCAN relaxation in a fixed cell, 5 runs (10 atoms, 300 k-points): from 4 s (2 steps) to 10 s (3 steps) on 16 vCPUs (AMD EPYC), summing to 39 s.", "r²SCAN single point with band energies, 3 runs (10 atoms, 4×4×4 k-mesh): from 7 s (bands at 37 k-points) to 7 s (bands at 45 k-points) on 4 vCPUs (AMD EPYC), summing to 21 s.", "Together these used 12 vCPU-minutes."]}}